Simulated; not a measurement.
{"material": "amorphous Zr₇₂Hf₂₈ oxynitride with 16% N", "family": "amorphous high-κ oxides", "design": {"base": "Zr", "second": "Hf", "second_percent": 28, "third": null, "third_percent": 0, "fourth": null, "fourth_percent": 0, "nitrogen": 16}, "nominal_atomic_percent": {"Hf": 9.82, "N": 10.39, "O": 54.55, "Zr": 25.25}, "method": "One cell of this glass, which learned potentials quenched from the melt and DFT then relaxed. One cell's values scatter about the glass's. Springs kept the hot anions from pairing. So fast a quench leaves more disorder than a real glass has, and the composition may really crystallise or unmix. VASP then calculated the cells in r²SCAN+rVV10 at one k-point, without spin. A cell counts as relaxed if no force is over 0.15 eV/Å. A learned potential proposes how the ions follow a strain or a field, and directions in which it slides are pinned. That can leave one cell's modulus a fifth too high. The moduli are Voigt's averages, an upper bound. Neighbours are counted within 1.32 times the cation's usual distance to its three nearest anions, and their means are over the cations. The mean bond length averages each kind of bond's median. The formation energy is from the elements' crystals and molecules, whose runs had their own cutoff and k-meshes, with no correction. The electrons' responses are plain r²SCAN's. The spectrum is of independent electrons on a finer mesh, with the empty bands raised by HSE06's shift. Tauc's line is fitted where α is 30,000 to 200,000 per cm, and no gap is given where it ends well below the cells' lowest transitions. The index is at 633 nm, from ε∞ in a finite field, with that spectrum's dispersion.", "check_against_measurements": {"summary": "Against measurements on dense films and bulk glasses of oxides and oxynitrides, this method's mean error, and its root-mean-square error in a change, were: density 1% low and 5% (45 cases); Young's modulus 18% low and 21% (29 cases); index 1% high and 3% (34 cases); dielectric constant κ 3% low and 37% (76 cases); Tauc gap 13% low and 23% (31 cases, and 1 with no value). Over amorphous materials of all sorts, they were 1% high and 2% for 50 bond lengths, and 1% high and 13% for 53 coordination numbers. No formation energy or thermal conductivity was compared.", "properties": {"density": {"bar": "met", "least_change_taken_as_resolved": "12%"}, "Young's modulus": {"bar": "missed, with an error in a change of 21% (23% among films), against a bar of 11% and 64% for predicting no change", "least_change_taken_as_resolved": "26%"}, "refractive index": {"bar": "missed, with an error in a change of 4.1% among films, against a bar of 3.5% and 19% for predicting no change", "least_change_taken_as_resolved": "7%"}, "dielectric constant κ": {"bar": "missed, with an error in a change of 37% (45% among films), against a bar of 15% and 90% for predicting no change", "least_change_taken_as_resolved": "57%"}, "Tauc gap": {"bar": "missed, with an error in a change of 23%, against a bar of 9% and 39% for predicting no change", "least_change_taken_as_resolved": "26%"}, "mean bond length": {"bar": "missed, with an error in a change of 2.7% among films, against a bar of 2% and 22% for predicting no change", "least_change_taken_as_resolved": "4%"}, "mean coordination number": {"bar": "missed, with an error in a change of 13% (15% among films), against a bar of 10% and 69% for predicting no change", "least_change_taken_as_resolved": "17%"}}}, "known_limit": "In the comparison with measurements, five of nine films with much La or Zr had a calculated κ of 1.6 to 1.8 times the measured one, though two of LaLuO₃ had a third too little. So a rise in κ that comes from adding either may not be real.", "atoms_in_the_cell": {"Hf": 9, "N": 10, "O": 53, "Zr": 25}, "density_g_per_cm3": 6.719, "youngs_modulus_gpa": 149.373, "mean_coordination": 6.471, "mean_bond_length_angstrom": 2.143, "formation_energy_ev_per_atom": -3.317, "bulk_modulus_gpa": 151.782, "shear_modulus_gpa": 55.904, "failures": [], "structure_from_the_learned_potential": {"cubic_cell_side_angstrom": 10.65, "positions_angstrom": {"Hf": [[4.333, 3.509, 10.488], [4.641, 9.391, 9.001], [0.993, 2.876, 9.389], [6.735, 2.817, 1.839], [5.059, 8.573, 4.095], [9.021, 7.508, 8.795], [9.111, 1.433, 7.205], [1.517, 9.456, 9.93], [4.281, 0.455, 1.393]], "N": [[2.32, 7.945, 2.617], [7.589, 5.3, 4.788], [0.201, 2.343, 7.503], [10.076, 9.49, 3.493], [5.034, 8.16, 6.47], [0.744, 4.968, 8.664], [5.087, 9.191, 2.138], [8.85, 5.775, 9.946], [8.82, 10.522, 5.811], [3.378, 9.753, 0.052]], "O": [[7.733, 2.724, 7.986], [0.675, 1.416, 4.468], [3.636, 5.431, 0.436], [7.774, 2.005, 3.372], [5.83, 6.835, 1.162], [3.057, 2.85, 4.224], [8.523, 9.925, 1.096], [10.415, 1.636, 2.046], [10.282, 6.659, 4.535], [0.009, 4.293, 2.915], [8.099, 7.527, 2.089], [9.54, 5.187, 6.698], [1.058, 3.778, 0.678], [1.127, 9.057, 5.438], [5.465, 1.899, 0.538], [2.592, 4.828, 2.866], [10.538, 7.623, 7.27], [0.822, 0.837, 9.838], [3.102, 2.339, 1.038], [2.744, 0.635, 2.833], [2.767, 9.515, 8.115], [5.928, 10.276, 10.434], [6.235, 4.252, 0.232], [6.073, 10.531, 7.93], [5.783, 4.092, 3.24], [8.034, 8.022, 6.908], [10.158, 8.616, 9.988], [5.146, 2.304, 8.878], [4.684, 7.529, 9.607], [5.36, 4.669, 5.973], [4.701, 4.976, 8.755], [2.544, 6.808, 7.624], [2.879, 3.405, 9.049], [3.225, 1.585, 6.541], [8.7, 0.482, 8.971], [5.261, 1.528, 2.961], [2.836, 4.264, 6.502], [5.867, 10.365, 4.777], [4.983, 6.494, 3.9], [8.855, 2.765, 5.416], [0.803, 4.315, 5.271], [3.415, 9.705, 4.739], [8.131, 4.533, 2.1], [2.428, 6.509, 5.069], [7.203, 5.736, 7.96], [0.006, 6.527, 1.549], [7.254, 7.992, 9.721], [5.563, 2.144, 5.869], [0.73, 9.851, 1.203], [2.05, 7.472, 10.332], [9.679, 3.134, 10.043], [6.99, 7.95, 4.567], [7.922, 1.785, 0.527]], "Zr": [[3.703, 7.655, 1.024], [9.714, 0.787, 0.318], [1.59, 9.696, 3.422], [3.697, 4.905, 4.591], [6.221, 6.013, 9.806], [6.519, 6.512, 6.181], [4.43, 3.276, 7.301], [9.45, 0.872, 3.913], [6.802, 1.306, 9.485], [1.667, 2.782, 2.428], [9.836, 4.714, 0.899], [9.918, 8.445, 1.6], [0.899, 5.787, 6.77], [2.615, 5.759, 9.32], [9.003, 4.374, 8.435], [6.857, 9.655, 6.327], [4.205, 1.061, 4.615], [6.824, 3.296, 4.869], [9.549, 4.623, 4.621], [6.807, 8.755, 0.955], [9.808, 8.543, 5.474], [2.896, 8.375, 6.419], [1.252, 6.256, 3.216], [6.876, 6.05, 2.94], [1.553, 2.53, 5.956]]}}, "structure_relaxed_by_dft": {"cubic_cell_side_angstrom": 10.641, "positions_angstrom": {"Hf": [[4.329, 3.513, 10.475], [4.635, 9.365, 8.942], [1.009, 2.845, 9.407], [6.704, 2.784, 1.859], [5.05, 8.583, 4.073], [9.011, 7.482, 8.77], [9.11, 1.439, 7.21], [1.509, 9.439, 9.906], [4.271, 0.448, 1.364]], "N": [[2.316, 7.936, 2.606], [7.577, 5.331, 4.775], [0.206, 2.359, 7.503], [10.051, 9.49, 3.481], [5.01, 8.194, 6.536], [0.713, 4.959, 8.658], [5.072, 9.178, 2.13], [8.813, 5.748, 9.956], [8.818, 10.524, 5.805], [3.374, 9.721, 0.036]], "O": [[7.735, 2.734, 7.99], [0.682, 1.406, 4.458], [3.64, 5.424, 0.428], [7.767, 1.999, 3.39], [5.82, 6.829, 1.168], [3.057, 2.849, 4.211], [8.501, 9.921, 1.097], [10.427, 1.658, 2.027], [10.283, 6.652, 4.536], [0.031, 4.294, 2.907], [8.08, 7.516, 2.107], [9.525, 5.191, 6.68], [1.087, 3.815, 0.667], [1.118, 9.068, 5.418], [5.454, 1.897, 0.528], [2.614, 4.838, 2.86], [10.545, 7.627, 7.264], [0.826, 0.821, 9.812], [3.079, 2.317, 0.997], [2.752, 0.643, 2.826], [2.729, 9.471, 8.114], [5.896, 10.26, 10.424], [6.219, 4.253, 0.282], [6.096, 10.523, 7.93], [5.764, 4.081, 3.257], [8.035, 8.023, 6.905], [10.132, 8.601, 9.983], [5.143, 2.298, 8.873], [4.7, 7.528, 9.612], [5.373, 4.665, 5.989], [4.729, 4.956, 8.751], [2.543, 6.774, 7.621], [2.879, 3.41, 9.024], [3.219, 1.569, 6.521], [8.713, 0.5, 8.974], [5.259, 1.522, 2.942], [2.837, 4.258, 6.473], [5.84, 10.372, 4.763], [5.01, 6.502, 3.948], [8.842, 2.775, 5.428], [0.794, 4.307, 5.251], [3.402, 9.683, 4.722], [8.133, 4.504, 2.127], [2.436, 6.511, 5.068], [7.225, 5.759, 7.955], [10.64, 6.518, 1.552], [7.261, 7.982, 9.709], [5.559, 2.14, 5.874], [0.728, 9.835, 1.201], [2.03, 7.455, 10.318], [9.692, 3.105, 10.054], [6.981, 8.021, 4.621], [7.905, 1.78, 0.543]], "Zr": [[3.693, 7.649, 1.005], [9.702, 0.791, 0.316], [1.584, 9.699, 3.397], [3.716, 4.901, 4.581], [6.229, 5.99, 9.804], [6.513, 6.527, 6.186], [4.425, 3.278, 7.305], [9.438, 0.869, 3.906], [6.788, 1.294, 9.484], [1.681, 2.79, 2.424], [9.832, 4.692, 0.906], [9.897, 8.429, 1.587], [0.897, 5.774, 6.745], [2.574, 5.742, 9.319], [9.029, 4.364, 8.429], [6.859, 9.658, 6.299], [4.188, 1.054, 4.608], [6.823, 3.291, 4.894], [9.523, 4.635, 4.602], [6.799, 8.75, 0.939], [9.796, 8.534, 5.464], [2.875, 8.352, 6.405], [1.257, 6.246, 3.209], [6.864, 6.013, 2.904], [1.546, 2.526, 5.938]]}}, "run_times": ["melt and quench on the learned potential PET-MAD-S 1.6 (with VASP's single points, to correct its pressure), 6 runs (97 to 100 atoms): 6,239 to 11,391 s each on 4 vCPUs (AMD EPYC).", "r²SCAN+rVV10 relaxation in VASP, 6 runs (97 to 100 atoms): 355 to 1,494 s each on 16 vCPUs (AMD EPYC).", "r²SCAN response to a field in VASP, 4 runs (97 to 100 atoms): 1,178 to 2,354 s each on 16 vCPUs (AMD EPYC, Intel Xeon).", "r²SCAN+rVV10 force constants in VASP, 4 runs (97 to 100 atoms): 431 to 1,132 s each on 16 vCPUs (AMD EPYC, Intel Xeon).", "r²SCAN+rVV10 elastic constants in VASP, 6 runs (97 to 100 atoms): 771 to 1,853 s each on 16 vCPUs (AMD EPYC, Intel Xeon).", "HSE06 levels in VASP, 4 runs (97 to 100 atoms): 257 to 354 s each on 16 vCPUs (AMD EPYC).", "r²SCAN optical spectrum in VASP, 4 runs (97 to 100 atoms): 678 to 992 s each on 16 vCPUs (AMD EPYC, Intel Xeon)."]}